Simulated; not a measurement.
{"formula": "Fr2Mg3F8", "space_group": "C2/m", "property": "refractive index and optical absorption", "method": {"name": "r²SCAN with spin–orbit coupling, by independent particles, with the shift that would give HSE06's gap without the coupling, and without excitons, local fields or phonons", "program": "dft", "known_error": "In our tests it missed 15 measured gaps of compounds of Tl, Pb or Bi by 0.4 eV on average, mostly too low, and eight refractive indices were 4% too high."}, "notes": ["Each transition is smeared by 0.1 eV, which limits how well an onset is placed.", "The onsets rest on HSE06's gap, which is too narrow in such halides, and leave out excitons, which lower a real edge and so take back part of that error. In our tests on five, that gap lay from 1.5 eV under the measured edge of absorption to 0.3 above it.", "The remaining notes are on the crystal's structure and ground state.", "Nearly all the compounds of Fr from which the hull is built are copies of like elements' compounds, so a missing competing phase is likelier than usual.", "The gap of a halide in r²SCAN is typically 25 to 35% too narrow, by our tests.", "With spin–orbit coupling a gap in r²SCAN is usually too narrow, so it needn't be nearer the real one than the gap without."], "values": {"refractive_index_at_long_wavelengths": 1.47, "electronic_permittivity": 2.15, "refractive_index_at_589_nm": 1.47, "refractive_index_at_589_nm_by_polarisation": {"nearly perpendicular to the bc plane": 1.46, "at 4° from c": 1.48, "along b": 1.48}, "birefringence_at_long_wavelengths": 0.018, "birefringence_at_589_nm": 0.019, "abbe_number": 82, "onset_of_direct_absorption_at_1_per_μm_eV": 7.28, "onset_above_band_gap_eV": 0.13, "onset_of_direct_absorption_at_10_per_μm_eV": 8.81, "direct_absorption_at_589_nm_per_μm": 0, "efficiency_of_an_ideal_solar_cell_0.5_μm_thick_by_direct_absorption_percent": 0.0}, "structure": {"cell": {"a": 14.317, "b": 6.283, "c": 5.353, "beta": 108.61}, "sites": [["Fr", "4i", 0.2764, 0, 0.8102], ["Mg", "2a", 0, 0, 0], ["Mg", "4h", 0, 0.2574, 0.5], ["F", "4i", 0.0759, 0, 0.396], ["F", "4i", 0.4128, 0, 0.517], ["F", "8j", 0.0746, 0.2155, 0.8752]], "relaxed_in": "r²SCAN", "starting_structure": "a guess, made by putting other elements into another crystal's structure, with its cell estimated from like compounds, by learned potentials and a fit to DFT's volumes"}, "ground_state": {"method": "r²SCAN", "program": "dft", "energy_above_hull_meV_per_atom": 48, "magnetic_order": "none"}, "notes_on_the_results": {"notes": ["Every transition is moved up by 1.11 eV, which without the coupling would make the least direct gap 7.35 eV, as in HSE06. The coupling narrows r²SCAN's least direct gap by 0.20 eV, to 6.03 eV, which the shift makes 7.14 eV. The band gap is taken as 7.14 eV too, since the change in r²SCAN's would leave the one in HSE06 at 7.18 eV, above that direct gap.", "Some polarisation reaches 1 per μm at 7.17 eV, and at 7.47 eV all of them do, a spread of 0.31 eV. The first polarisation lies perpendicular to the bc plane and the last at 3° from c, 88° apart.", "Up to 14 eV, the mean ε₂, smoothed by 0.1 eV, has a peak of 2.3 at 12.3 eV.", "Without the coupling, by the same functional and shift, absorption would reach 1 per μm at 7.51 eV, which is 0.20 eV above its band gap of 7.31 eV; the spread between polarisations would be 0.35 eV; the index at 589 nm would be 1.47; the Abbe number would be 87.3; a film's efficiency would be 0.0%.", "HSE06's own gap with the coupling is 7.04 eV, where this spectrum takes 7.14."]}, "run_times": {"this_property": ["r²SCAN single point (13 atoms, 48 k-points): 15 s on 4 vCPUs (Intel Xeon).", "HSE06 single point with band energies (13 atoms, 30 k-points, bands at 5 k-points): 9 s on 16 vCPUs (AMD EPYC).", "r²SCAN+SOC single point with band energies (13 atoms, 48 k-points, with a search for the band edges over many further k-points): 4.3 min on 16 vCPUs (Intel Xeon).", "r²SCAN+SOC single point with independent-particle optics (13 atoms, 60 k-points, 1,620-point k-mesh for the optics, 100 empty bands): 32 min on 16 vCPUs (AMD EPYC).", "r²SCAN single point with independent-particle optics (13 atoms, 60 k-points, 1,620-point k-mesh for the optics, 50 empty bands): 3.6 min on 16 vCPUs (Intel Xeon).", "r²SCAN single point with independent-particle optics (13 atoms, 75 k-points, 50 empty bands, k·p interpolation between the k-points): 6.8 min on 4 vCPUs (Intel Xeon).", "Together these used 11 vCPU-hours."]}}